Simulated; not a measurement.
{"formula": "CdCr2Se4", "space_group": "Fd-3m", "property": "relaxed structure and ground state", "method": {"name": "vdW-DF2", "program": "VASP 6.6.1", "in_general": "The crystal is relaxed with density functional theory in VASP, a plane-wave PAW code, using vdW-DF2, a nonlocal van der Waals functional, with spin. DFT starts from a learned potential's guess (PET-MAD or PET-OMat) where that lies near the starting structure, and from the starting structure too where the guess goes far. A few collinear magnetic orders are tried wherever a moment survives, and the relaxation keeps the starting symmetry unless such an order lowers it. All this is at 0 K, for perfectly ordered crystals, without zero-point energy, spin–orbit coupling or a Hubbard U. VASP gives the energies, forces and stresses, and our own optimiser moves the atoms and the cell, with the stress corrected for the finite cutoff.", "caveats": ["This functional's exchange is a GGA's, which makes a magnetic insulator's gap far too narrow, or closes it. In our test rev-vdW-DF2 gave NiCl₂ 1.0 eV, where HSE06 gave 4.2."]}, "notes": ["This functional's exchange is a GGA's, which makes a magnetic insulator's gap far too narrow, or closes it. In our test rev-vdW-DF2 gave NiCl₂ 1.0 eV, where HSE06 gave 4.2."], "values": {"volume_Å3_per_atom": 24.88, "density_g_per_cm3": 5.08, "formation_energy_eV_per_atom": -0.586, "band_gap_eV": 0.49, "least_direct_gap_eV": 0.58, "magnetic_order": "ferromagnetic", "net_spin_moment_μB_per_formula_unit": 6.0, "largest_atomic_spin_moment_μB": 2.92}, "structure": {"origin_choice": 2, "cell": {"a": 11.169}, "sites": [["Cd", "8a", 0.125, 0.125, 0.125], ["Cr", "16d", 0.5, 0.5, 0.5], ["Se", "32e", 0.2651, 0.2651, 0.2651]], "relaxed_in": "vdW-DF2", "starting_structure": "a measured one from the Crystallography Open Database", "before_relaxation": {"space_group": "Fd-3m", "origin_choice": 2, "cell": {"a": 10.74}, "sites": [["Cd", "8a", 0.125, 0.125, 0.125], ["Cr", "16d", 0.5, 0.5, 0.5], ["Se", "32e", 0.2644, 0.2644, 0.2644]]}}, "measured": ["Measured at an unlisted temperature: a = 10.740 Å (Raccah et al., Journal of Applied Physics, 1966; COD 9012053). The relaxed volume is 12.5% larger. In the measured cell, the relaxed fractional coordinates put every atom within 0.02 Å of its measured place."], "notes_on_the_results": {"notes": ["Relaxed CdCr₂Se₄: space group Fd-3m, 14 atoms in the primitive cell, 24.88 Å³ per atom, 5.08 g/cm³", "Neighbours: Cd has 4 Se at 2.71 Å [CdSe₄ tetrahedron]. Cr has 6 Se at 2.63 Å [CrSe₆ octahedron, angles 82 to 98°]. Se has 3 Cr at 2.63 Å and 1 Cd at 2.71 Å. The shortest Cr–Cr distance is 3.95 Å.", "Formation energy: −0.586 eV per atom, from hcp Cd (space group P6_3/mmc), antiferromagnetic bcc Cr (space group Im-3m) and trigonal Se (space group P3_121).", "Magnetism: ferromagnetic, with a net moment of 6.00 μB per formula unit (μ₀M = 0.402 T). The moments within atomic spheres, whose radii are about 0.4 of each atom's shortest bond and so grow with it, are Cr 2.92, Se −0.09 μB.", "This is the lowest state found from six collinear starts. On the structure relaxed from parallel spins, rougher runs with fewer k-points give the states these energies in meV per Cr, by the share of Cr–Cr pairs that are opposed: parallel, 0; 1/4 at 3.95 Å and half at 6.84 Å, +11.3; 1/3 at 3.95 Å and 2/3 at 6.84 Å, +14.4; 2/3 at 3.95 Å and 1/3 at 6.84 Å, +35. With the full k-points, and relaxed only where that promised a gain, the best other state lies 11.6 meV per Cr higher. The list leaves out further states, from +43 up.", "Band gap (vdW-DF2): 0.49 eV, from the top of the valence bands at a point near k = (0.14, 0.14, 0.05) in the majority spin to the bottom of the conduction bands at Γ in the other. At their nearest, the two edges' k-points lie 0.12 Å⁻¹ apart. The least direct gap within one spin is 0.58 eV, at Γ. Here k is in the reciprocal axes of the conventional cell."]}, "run_times": {"this_calculation": ["VASP, vdW-DF2 single point, 6 runs (14 atoms): from 39 s (16 k-points, spin-polarised, light settings) to 2.0 min (4×4×4 k-mesh, spin-polarised) on 16 vCPUs, summing to 7.8 min.", "VASP, vdW-DF2 single point, 4 runs (28 atoms, spin-polarised): from 3.1 min (16 k-points, light settings) to 8.1 min (32 k-points) on 32 vCPUs, summing to 21 min.", "The learned potential PET-OMat, finite-difference Hessian to precondition DFT's relaxation (14 atoms): 9 s on 4 vCPUs (AMD EPYC).", "VASP, vdW-DF2 relaxation (14 atoms, 3×3×3 k-mesh, spin-polarised, 3 steps): 3.2 min on 16 vCPUs (AMD EPYC).", "VASP, vdW-DF2 single point with band energies (14 atoms, 4×4×4 k-mesh, bands at 47 k-points, spin-polarised): 5.2 min on 16 vCPUs (AMD EPYC).", "Together these used 16 vCPU-hours."]}}